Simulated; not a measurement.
{"formula": "CsI", "space_group": "Pm-3m", "property": "relaxed structure and ground state", "method": {"name": "revPBE", "program": "dft", "in_general": "The crystal is relaxed with density functional theory in a plane-wave PAW code, using revPBE, a GGA functional, with spin. DFT starts from a learned potential's guess (PET-MAD or PET-OMat) where that lies near the starting structure, and from the starting structure too where the guess goes far. A few collinear magnetic orders are tried wherever a moment survives, and the relaxation keeps the starting symmetry unless such an order lowers it. All this is at 0 K, for perfectly ordered crystals, without zero-point energy, spin–orbit coupling, a Hubbard U or long-range dispersion forces.", "caveats": ["Spin–orbit coupling, which is left out, may narrow this gap. In our tests on 207 iodides, pooled over methods from PBE and r²SCAN to hybrids and G₀W₀, it took 0.2 eV off the gap in the median, and up to 0.5."]}, "structure": {"cell": {"a": 4.827}, "sites": [["Cs", "1a", 0, 0, 0], ["I", "1b", 0.5, 0.5, 0.5]], "relaxed_in": "revPBE", "starting_structure": "a measured one from the Crystallography Open Database", "before_relaxation": {"space_group": "Pm-3m", "cell": {"a": 4.567}, "sites": [["Cs", "1a", 0, 0, 0], ["I", "1b", 0.5, 0.5, 0.5]]}}, "values": {"volume_Å3_per_atom": 56.23, "density_g_per_cm3": 3.84, "formation_energy_eV_per_atom": -1.513, "band_gap_eV": 3.66, "least_direct_gap_eV": 3.75, "magnetic_order": "none"}, "measured": ["Measured at an unlisted temperature: a = 4.567 Å (Wyckoff, Crystal Structures, volume 1, 1963; COD 9008790). The relaxed volume is 18.1% larger."], "notes_on_the_results": {"notes": ["Relaxed CsI: space group Pm-3m, 2 atoms in the primitive cell, 56.23 Å³ per atom, 3.84 g/cm³", "Neighbours: Cs has 8 I at 4.18 Å [CsI₈ cube]. I has 8 Cs at 4.18 Å.", "Formation energy: −1.513 eV per atom, from bcc Cs (space group Im-3m) and solid I₂ (space group Cmce).", "Magnetism: no moments survive from a start with parallel spins.", "Band gap (revPBE): 3.66 eV, indirect, from M to Γ. The least direct gap is 3.75 eV, at Γ. Spin–orbit coupling, which is left out, may narrow this gap. In our tests on 207 iodides, pooled over methods from PBE and r²SCAN to hybrids and G₀W₀, it took 0.2 eV off the gap in the median, and up to 0.5."]}, "run_times": {"this_calculation": ["revPBE single point (2 atoms, 5×5×5 k-mesh, spin-polarised): 2 s on 4 vCPUs (Intel Xeon).", "revPBE relaxation, 2 runs (2 atoms): 3 s (500 k-points, 2 steps) and 5 s (5×5×5 k-mesh, 7 steps) on 4 vCPUs (Intel Xeon).", "revPBE single point with band energies, 2 runs (2 atoms, 5×5×5 k-mesh): 1 s (bands at 6 k-points) and 2 s (bands at 36 k-points) on 4 vCPUs (Intel Xeon).", "Together these used 52 vCPU-seconds."]}}